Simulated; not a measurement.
{"formula": "Ti2FeAs", "space_group": "P2_1/m", "property": "magnetic ground state among collinear orders", "method": {"name": "r²SCAN", "program": "dft", "known_error": "On metals of V to Ni other than oxides and halides in our tests, it told rightly whether a magnet has a net moment or is an antiferromagnet in 82 of 96, made strong magnets' net moments 14% too large on average, and gave moments to 13 of 22 that have no magnetic order. Its competing phases and elements may have used any of our builds. Put on one zero, their energies agreed within 0.13 meV per atom in nine of ten, but about one magnetic run in fifty ended in another state."}, "notes": ["The moments are spins alone, and a site's is that within a sphere whose radius is about 0.4 of its atom's shortest bond.", "A label such as Ti1 counts that element's sites, in the structure's order.", "r²SCAN puts the magnetic metals Cr, Fe and Co too low in energy beside many of their compounds, so one that has been made can seem unstable, most of all where that element is among its competing phases.", "Plain r²SCAN's moments in the antiferromagnetic metals that we tested were about right where the measured ones are large, but 1 to 2 μB too high where those are about 2 μB or less. Plain r²SCAN also gives moments, small or large, to many metals that have no magnetic order."], "caution": "Some of these results are doubtful; see the notes after them.", "structure": {"cell": {"a": 5.072, "b": 3.607, "c": 7.088, "beta": 110.5}, "sites": [["Ti", "2e", 0.1944, 0.25, 0.4162], ["Ti", "2e", 0.7414, 0.25, 0.9371], ["Fe", "2e", 0.1096, 0.25, 0.7852], ["As", "2e", 0.6213, 0.25, 0.2875]], "relaxed_in": "r²SCAN", "starting_structure": "a guess, made by putting other elements into a structure that a learned potential had relaxed, and scaling its cell"}, "values": {"magnetic_order": "antiferromagnetic", "kind_of_order_is_decided_in_this_method": true, "net_moment_μB_per_formula_unit": 0.0, "site_moments_μB": {"Ti1": [0.32, -0.32], "Ti2": [0.49, -0.49], "Fe": [1.82, -1.82]}, "list_of_orders": [{"order": "the ground state's order (spins opposed in none of the Fe–Fe pairs at 3.61 Å, none at 4.00 Å, all at 4.23 Å and none at 4.42 Å)", "energy_meV_per_magnetic_atom": -21}, {"order": "spins opposed in none of the Fe–Fe pairs at 3.61 Å, none at 4.00 Å, none at 4.23 Å and all at 4.42 Å", "energy_meV_per_magnetic_atom": -9.9}, {"order": "spins opposed in none of the Fe–Fe pairs at 3.61 Å, all at 4.00 Å, none at 4.23 Å and none at 4.42 Å", "energy_meV_per_magnetic_atom": -2.0}, {"order": "spins opposed in none of the Fe–Fe pairs at 3.61 Å, all at 4.00 Å, none at 4.23 Å and all at 4.42 Å", "energy_meV_per_magnetic_atom": -1.1}, {"order": "parallel spins", "energy_meV_per_magnetic_atom": 0}, {"order": "spins opposed in all of the Fe–Fe pairs at 3.61 Å, half at 4.00 Å, half at 4.23 Å and half at 4.42 Å", "energy_meV_per_magnetic_atom": 35}]}, "ground_state": {"method": "r²SCAN", "program": "dft", "energy_above_hull_meV_per_atom": 185}, "notes_on_the_results": {"notes": ["By their coarse meshes of k-points, the list's energies can be several meV off.", "Spins are parallel out to 4.02 Å, and opposed in all of the Fe–Fe pairs at 4.21 Å and in none at 4.45 Å. The spins form (001) layers 2.9 to 3.8 Å apart, two up and two down.", "This is the lowest state found from 19 collinear starts. The list's distances and energies, per Fe, are from rougher runs with fewer k-points, on the structure relaxed from parallel spins. With the two compared states relaxed and with the full k-points, this state lies 23 meV per Fe below parallel spins. The list leaves out further states, from +0.9 up."]}}